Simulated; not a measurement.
{"formula": "GaBO3", "space_group": "R-3c", "property": "a calculation that gave no result", "of": "relaxed structure and ground state", "method": {"name": "SCAN", "program": "VASP 6.6.1", "in_general": "The crystal is relaxed with density functional theory in VASP, a plane-wave PAW code, using SCAN, a meta-GGA functional, with spin. DFT starts from a learned potential's guess (PET-MAD or PET-OMat) where that lies near the starting structure, and from the starting structure too where the guess goes far. A few collinear magnetic orders are tried wherever a moment survives, and the relaxation keeps the starting symmetry unless such an order lowers it. All this is at 0 K, for perfectly ordered crystals, without zero-point energy, spin–orbit coupling, a Hubbard U or long-range dispersion forces. VASP gives the energies, forces and stresses, and our own optimiser moves the atoms and the cell, with the stress corrected for the finite cutoff."}, "notes": ["Its times may leave out other runs that it had begun."], "structure": {"relaxed_in": null, "starting_structure": "a measured one from the Crystallography Open Database", "before_relaxation": {"space_group": "R-3c", "cell": {"a": 4.566, "c": 14.176}, "sites": [["Ga", "6b", 0, 0, 0], ["B", "6a", 0, 0, 0.25], ["O", "18e", 0.302, 0, 0.25]]}}, "notes_on_the_results": {"notes": ["The electrons did not reach self-consistency."]}, "run_times": {"this_calculation": ["VASP, SCAN single point (10 atoms, 4×4×4 k-mesh, spin-polarised, light settings): 37 min on 4 vCPUs (AMD EPYC).", "The learned potential PET-OMat, finite-difference Hessian to precondition DFT's relaxation (10 atoms): 10 s on 4 vCPUs (AMD EPYC).", "VASP, SCAN relaxation, with its SCF unconverged, 2 runs (10 atoms, 4×4×4 k-mesh): 18 min each on 4 vCPUs (AMD EPYC).", "VASP, check of an input that wasn't run, unfinished: 2 s on 4 vCPUs (AMD EPYC).", "Together these used 4.9 vCPU-hours."]}}